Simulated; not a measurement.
{"formula": "C2H12Fe2N2O10P2", "space_group": "P2_1/c", "property": "magnetocrystalline anisotropy and orbital moments", "method": {"name": "r²SCAN with spin–orbit coupling, in the projected form, by second variation, without the spins' canting", "program": "dft", "known_error": "On insulators with first-row d³ or high-spin d⁵ ions in our tests, it missed the measured anisotropy by up to 0.35 meV per magnetic atom. On eight of those in the DFT code, second variation missed by up to 0.13 meV, which was half of that crystal's measured value, and gave the wrong sign for one with a tiny anisotropy. r²SCAN has no unique form for spins that can tilt. On 60 random magnets with small cells, in the DFT code but with older PAW data and coarser k-meshes, the spin–orbit part in its multicollinear form, which we trust less, differed from the projected form's by a median of 21%, and had the other sign for 6."}, "notes": ["These values belong to the calculated collinear order, which may well not be the real one, and another order would have others.", "The anisotropy is for 0 K, and includes the dipolar energy. We haven't tested the orbital moments against measurements.", "An element's sites are numbered as they come in the structure.", "The remaining notes are on the crystal's structure and ground state.", "In our tests on oxides, the gap in r²SCAN with a U missed measured ones by 0.5 eV on average, and was about as often too wide as too narrow.", "r²SCAN+U+rVV10 can choose the wrong magnetic order, or give one to a crystal that really has none."], "values": {"anisotropy_constant_MJ_per_m3": 0.11, "anisotropy_energy_meV_per_magnetic_atom": 0.089, "easy_axis": "[1 0 −0.01]", "hard_axis": "[102]", "direction_is_clear_of_the_known_error": false, "orbital_moments_μB": {"spins along [1 0 −0.01]": {"Fe": 0.015}, "spins along b": {"Fe": 0.016}}}, "structure": {"cell": {"a": 4.491, "b": 6.125, "c": 18.371, "beta": 94.3}, "sites": [["N", "4e", 0.0557, 0.2344, 0.4524], ["H", "4e", 0.0946, 0.6067, 0.0623], ["H", "4e", 0.1435, 0.2194, 0.9048], ["H", "4e", 0.2198, 0.659, 0.4681], ["H", "4e", 0.221, 0.1751, 0.4897], ["H", "4e", 0.2735, 0.5237, 0.5545], ["H", "4e", 0.3688, 0.614, 0.6897], ["Fe", "4e", 0.0039, 0.6411, 0.2542], ["C", "4e", 0.108, 0.5886, 0.5135], ["P", "4e", 0.4919, 0.1, 0.6539], ["O", "4e", 0.1542, 0.6136, 0.6933], ["O", "4e", 0.2361, 0.1055, 0.7083], ["O", "4e", 0.3211, 0.105, 0.3257], ["O", "4e", 0.3254, 0.6888, 0.3333], ["O", "4e", 0.3588, 0.0832, 0.576]], "relaxed_in": "r²SCAN+U+rVV10 (U = 2.5 eV on Fe)", "starting_structure": "a measured one from the Crystallography Open Database"}, "ground_state": {"method": "r²SCAN+U+rVV10", "program": "dft", "energy_above_hull_meV_per_atom": 60, "magnetic_order": "antiferromagnetic"}, "notes_on_the_results": {"notes": ["In the calculated order, spins are opposed in all of the Fe–Fe pairs at 3.07 Å. The real crystal's pattern can be another.", "Spin–orbit coupling is added to the collinear state by second variation. In r²SCAN the spin moments within atomic spheres are Fe ±3.96, O3 ±0.07, O4 ±0.08 μB. This calculation leaves out the U, so its moments and gap differ from the ground state's. Without spin–orbit coupling, and on a rough k-mesh, the gap is about 1.8 eV.", "The easiest direction comes out as [1 0 −0.01]. Spins along b cost 0.089 meV per magnetic atom more, and along [102], the hardest, 0.101. The barrier between the first two is K = 0.114 MJ/m³. In our tests on insulators semilocal functionals have missed by as much as this K, so which direction is easiest is in some doubt.", "In meV per magnetic atom, the energy along b less that along [1 0 −0.01] is made of −0.025 from spin–orbit coupling in second variation and +0.114 from the dipolar fields between the atoms (without a sample's shape). Half the change in each element's spin–orbit energy is N +0.000, H +0.000, Fe −0.038, C +0.000, P −0.001, O +0.014. That splits what two elements cause together equally between them, and would add up to the first part if second order were exact.", "Orbital moments are means over a site's atoms, projected on orthogonalised (Löwdin) atomic orbitals, in second variation, and positive where parallel to the atom's spin.", "The dipolar part is summed over the spin density of the run without spin–orbit coupling. It leaves out each atom's field on itself, taking an atom to be all the points that lie nearest to it. With touching spheres as the atoms, it would be +0.118 meV per magnetic atom, in place of +0.114.", "In its projected form, r²SCAN sees the spin density only along the direction that is being tested, so a tilt of the spins away from that direction has no exchange field. Symmetry lets the spins cant when they lie along some of these directions. The projected form leaves out the energy of that canting, which can exceed the whole anisotropy, and reverse its sign. Second variation in the multicollinear form, which includes canting but can also give an ion a false anisotropy, above all one of spin ½, would make the whole energy along b less that along [1 0 −0.01] +0.063 meV per magnetic atom, in place of +0.089.", "The finest k-mesh has 160 points, with a smearing of 0.05 eV. The directions are compared by their free energies at that smearing. The PAW data and the cutoff, of 594 eV, are the defaults of the DFT code."]}, "run_times": {"this_property": ["r²SCAN single point (60 atoms, 20 k-points, spin-polarised): 28 s on 8 vCPUs (Intel Xeon).", "NumPy and SciPy, dipolar sum over the spin density: 46 s on 8 vCPUs (Intel Xeon).", "r²SCAN single point with force-theorem magnetic anisotropy, continued from the converged state, 3 runs (60 atoms, 20 k-points, spin-polarised): from 85 s to 5.0 min (160-point k-mesh for the non-self-consistent bands) on 8 vCPUs (Intel Xeon), summing to 10 min.", "Together these used 93 vCPU-minutes."]}}